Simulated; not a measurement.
{"what": "the Al 2p XPS line, atom by atom", "series": ["the Al 2p line in this stack, by the atom's bonds and depth, with typical atoms of the commonest and the most unlike bondings", "the core lines of orthorhombic Hf₀.₅Zr₀.₅O₂(100) on amorphous Al₂O₃ and of stacks of the same bonding, by the share of Zr among Hf and Zr"], "stack": "orthorhombic Hf₀.₅Zr₀.₅O₂(100) on amorphous Al₂O₃", "model": "The clean cell has 285 atoms and is 11.3 × 11.3 Å in the plane. It repeats 13 Å of orthorhombic Hf₀.₅Zr₀.₅O₂ and 11 Å of amorphous Al₂O₃, with no vacuum. The periodic stack has 13 Å of orthorhombic Hf₀.₅Zr₀.₅O₂(100), at its own lattice, and 11 Å of amorphous Al₂O₃, with two abrupt interfaces and no hydrogen. The crystal's longest axis is normal to the interfaces, so it is polarised along them, and not across them. The glass was melted and quenched between the crystal's faces, with springs to keep the crystal whole, on the learned potential NEP89, and then annealed on the learned potential PET-MAD, while a restraint kept the layers from polarising along the normal. This one was chosen from 8 that r²SCAN relaxed, by their energies, gaps, built-in fields and odd coordinations. It was made with Hf, of which Zr then replaced half, in an ordered pattern. r²SCAN aged it by keeping whichever of 322 local disturbances lowered it, and relaxed its atoms and its period. The disorder of so small a cell leaves a built-in field of about 0.3 V/nm in the orthorhombic Hf₀.₅Zr₀.₅O₂, in r²SCAN. It is one model of many possible local structures.", "method": "XPS binding energies by ΔSCF in VASP 6.6.1, with plane waves to 420 eV and PAW potentials, in the screened hybrid HSE06, the meta-GGA r²SCAN and the GGA PBEsol, each self-consistent. A binding energy is the total energy with one core electron taken from one atom, less the ground state's, with the atoms held. The valence electrons relax about the hole. The hole is spherical and has no spin, and the other core electrons are frozen, so there are no multiplets, spin–orbit splittings, satellites or widths. The structures were relaxed beforehand in our DFT code's HSE06. The runs have the one k-point (¼, ¼, ¼). The electron leaves the cell, and the hole's periodic images are removed by this study's own solution of Komsa and Pasquarello's model, with the layers' calculated optical permittivities. That leaves a lone hole at its nearest interface, with the thick layer on each side going on for ever, and with any layer of under 8.5 Å between them as it is. No layer has free carriers. The PAW files are Al_GW, Hf_sv_GW, O and Zr_sv. VASP's warning from BRMIX comes once, as a charged cell's run starts from neutral atoms' densities, and is harmless there. Where mixing didn't settle, a run went on by direct minimisation, and any error from FEXCP is that first try's.", "known_errors": "Against measurements, this study's HSE06 values (r²SCAN's at metals) were off on average by 0.32 eV (28.4%) in 55 shifts of atoms at interfaces or defects (with the right sign in 50 of the 51 of 0.3 eV or more), 0.33 eV (12.1%) in 16 shifts between layers (with the right sign in 16 of the 16 of 0.3 eV or more) and 0.42 eV (42% of a typical shift of 1 eV) in 38 lines counted from another element's or from a metal's Fermi level. Our marks are 25% with nine right signs in ten for each of the first two groups, and 0.5 eV for the third. By those, the first misses. Without GeO₂'s values, whose miss led us to change Ge's PAW file, the first group was 0.29 eV (26.6%) off, and the first misses. 49 more measured values have no calculated one. A measured peak's assignment to a bonding is itself often inferred, and some were measured on another shell, as Ga's and Ge's 3d. As a test of the frozen core, HSE06's shifts between gas molecules were set against all-electron ΔSCF in PySCF: Al 2p was, on average over 2 shifts, 0.15 eV (12%) off. In r²SCAN, a cell of twice the area moved six shifts in three clean stacks by up to 0.04 eV (4% of a shift of 1 eV), and a 4 × 4 mesh of k-points by up to 0.01. A shift between two layers includes this model's interface dipole. Its error can only be judged from the band offsets, which have the functional's own error too.", "conventions": "A shift is positive where the binding energy is higher, and counts from a layer's mean line in the clean stack: Al 2p from that of the amorphous Al₂O₃. A mean line is that of the layer's regular inner atoms, with their mean initial state and the mean screening of up to three of them. A shift's initial-state part is that of the core's Kohn–Sham level in the ground state, and its final-state part is the rest, which comes from how the hole is screened. Each binding energy is calculated as a difference from the same line in a gas, and put on an absolute scale by the measured Al 2p at 79.33 eV in Al(C₅H₇O₂)₃ (as given in Schaaf, Lawrence Berkeley Laboratory preprint LBL-4176, 1975, on an old scale that is probably about 0.2 eV low). A shift uses no measured value. The valence edge of orthorhombic Hf₀.₅Zr₀.₅O₂ is its bulk's, at the layer's middle in the clean stack, in each functional's own bands, and a crystal's includes spin–orbit coupling. Its distance from this cell's last filled level is our DFT code's, with r²SCAN's for PBEsol. A measurement from the Fermi level is higher by that level's height over the edge. An IAO charge is an atom's charge in our DFT code's intrinsic atomic orbitals, in HSE06, without the hole. Atoms keep their numbers in the clean stack. A depth counts from the plane that divides two layers, which an interface's own atoms can lie on either side of. Interface 1 is orthorhombic Hf₀.₅Zr₀.₅O₂(100) under amorphous Al₂O₃. Interface 2 is orthorhombic Hf₀.₅Zr₀.₅O₂(100) over amorphous Al₂O₃.", "mean_lines": [{"line": "Al 2p", "layer": "amorphous Al₂O₃", "inner_atoms": 28, "of_which_a_hole_counts_in_the_mean": 3, "shift_eV": "the zero", "Al 2p binding energy from the valence edge of orthorhombic Hf₀.₅Zr₀.₅O₂, eV": {"HSE06": 71.52, "r²SCAN": 72.26, "PBEsol": 72.55}, "standard_deviation_of_their_initial_state_shifts_in_PBEsol_eV": 0.3, "slope_of_the_layer's_initial_state_shifts_along_z_in_PBEsol_eV_per_nm": -0.19, "part of the line that is screening by the other layers, in the continuum model, eV": -0.09}], "atoms_with_a_hole": [{"atom": "Al180", "place": "0.7 Å into the amorphous Al₂O₃ from interface 1", "bonds_angstrom": {"O211": 1.792, "O253": 1.82, "O137": 1.844, "O265": 1.872, "O237": 1.967, "O149": 2.147}, "iao_charge": 1.2, "Al 2p shift, eV": {"HSE06": -0.59, "r²SCAN": -0.57, "PBEsol": -0.6}, "parts_of_PBEsol's_shift_eV": {"initial_state": -0.34, "final_state": -0.26}}, {"atom": "Al167", "place": "0.8 Å into the amorphous Al₂O₃ from interface 1", "bonds_angstrom": {"O235": 1.797, "O278": 1.833, "O264": 1.839, "O236": 1.874, "O140": 1.925}, "iao_charge": 1.26, "Al 2p shift, eV": {"HSE06": -0.03, "r²SCAN": -0.05, "PBEsol": -0.08}, "parts_of_PBEsol's_shift_eV": {"initial_state": 0.17, "final_state": -0.25}}, {"atom": "Al196", "place": "2.3 Å into the amorphous Al₂O₃ from interface 1", "bonds_angstrom": {"O223": 1.812, "O236": 1.839, "O241": 1.85, "O140": 1.891, "O219": 1.984}, "iao_charge": 1.32, "Al 2p shift, eV": {"HSE06": 0.58, "r²SCAN": 0.56, "PBEsol": 0.5}, "parts_of_PBEsol's_shift_eV": {"initial_state": 0.62, "final_state": -0.12}}, {"atom": "Al197", "place": "3.4 Å into the amorphous Al₂O₃ from interface 1", "bonds_angstrom": {"O282": 1.748, "O207": 1.75, "O242": 1.772, "O217": 1.788}, "iao_charge": 1.36, "Al 2p shift, eV": {"HSE06": 0.29, "r²SCAN": 0.28, "PBEsol": 0.27}, "parts_of_PBEsol's_shift_eV": {"initial_state": 0.27, "final_state": 0.0}}, {"atom": "Al152", "place": "4.5 Å into the amorphous Al₂O₃ from interface 1", "bonds_angstrom": {"O230": 1.877, "O243": 1.885, "O212": 1.915, "O231": 1.967, "O228": 1.996, "O285": 2.131}, "iao_charge": 1.28, "Al 2p shift, eV": {"HSE06": 0.55, "r²SCAN": 0.55, "PBEsol": 0.48}, "parts_of_PBEsol's_shift_eV": {"initial_state": 0.55, "final_state": -0.07}}, {"atom": "Al194", "place": "4.9 Å into the amorphous Al₂O₃ from interface 2", "bonds_angstrom": {"O256": 1.767, "O245": 1.772, "O222": 1.774, "O263": 1.896, "O255": 1.948}, "iao_charge": 1.31, "Al 2p shift, eV": {"HSE06": -0.08, "r²SCAN": -0.07, "PBEsol": -0.07}, "parts_of_PBEsol's_shift_eV": {"initial_state": -0.06, "final_state": -0.01}}, {"atom": "Al177", "place": "3.9 Å into the amorphous Al₂O₃ from interface 2", "bonds_angstrom": {"O258": 1.801, "O210": 1.818, "O245": 1.829, "O224": 1.882, "O268": 1.913}, "iao_charge": 1.33, "Al 2p shift, eV": {"HSE06": -0.29, "r²SCAN": -0.27, "PBEsol": -0.27}, "parts_of_PBEsol's_shift_eV": {"initial_state": -0.27, "final_state": 0.0}}, {"atom": "Al166", "place": "1.0 Å into the amorphous Al₂O₃ from interface 2", "bonds_angstrom": {"O148": 1.919, "O135": 1.931, "O132": 1.937, "O279": 1.961, "O276": 1.961, "O275": 2.01}, "iao_charge": 1.24, "Al 2p shift, eV": {"HSE06": 0.25, "r²SCAN": 0.25, "PBEsol": 0.18}, "parts_of_PBEsol's_shift_eV": {"initial_state": 0.46, "final_state": -0.28}}], "agreement_of_the_functionals_on_those_shifts": {"margin": 0.1, "all methods": {"on_each_atom's_sign": {"agree": 6, "disagree": 0, "too_close_to_tell": 2}, "on_each_pair's_order": {"agree": 25, "disagree": 0, "too_close_to_tell": 3}}, "r²SCAN against HSE06": {"on_each_atom's_sign": {"agree": 6, "disagree": 0, "too_close_to_tell": 2}, "on_each_pair's_order": {"agree": 25, "disagree": 0, "too_close_to_tell": 3}, "mean_difference": 0.0, "mean_absolute_difference_as_percent_of_the_mean_size": 3.8, "mean_absolute_difference_in_changes_between_atoms_as_percent_of_their_mean_size": 3.9}, "PBEsol against HSE06": {"on_each_atom's_sign": {"agree": 6, "disagree": 0, "too_close_to_tell": 2}, "on_each_pair's_order": {"agree": 25, "disagree": 0, "too_close_to_tell": 3}, "mean_difference": -0.0338, "mean_absolute_difference_as_percent_of_the_mean_size": 12.4, "mean_absolute_difference_in_changes_between_atoms_as_percent_of_their_mean_size": 9.5}}, "PBEsol's initial-state shifts of all the Al atoms, with no hole": [{"layer": "amorphous Al₂O₃", "bonded_to": "four O", "atoms": 28, "mean_eV": -0.02, "range_eV": [-0.65, 0.65]}, {"layer": "amorphous Al₂O₃", "bonded_to": "five O", "atoms": 20, "mean_eV": 0.07, "range_eV": [-0.27, 0.62]}, {"layer": "amorphous Al₂O₃", "bonded_to": "six O", "atoms": 6, "mean_eV": 0.24, "range_eV": [-0.34, 0.65]}], "median minutes for one hole on 32 CPUs, with each functional starting from the last one's orbitals": {"PBEsol": 5.3, "r²SCAN": 5.5, "HSE06": 42.0}, "run_times": ["single points of the ground state in VASP, in PBEsol, then r²SCAN, then HSE06 (285 atoms): 3,722 s on 32 vCPUs (AMD EPYC).", "single points with a core hole in VASP, in PBEsol, then r²SCAN, then HSE06, 8 runs (285 atoms): 2,020 to 4,753 s each on 32 vCPUs (AMD EPYC, Intel Xeon)."]}